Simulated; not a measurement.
{"property": "binding of a point defect to a dislocation", "host": "AlSb", "host_structure": "zinc-blende", "dislocation": "30° Shockley partial", "burgers_vector": "1/6⟨112⟩, 2.52 Å long", "line": "⟨110⟩", "glide_plane": "{111}", "core": "Sb core", "form": "glide set, with its core atoms paired along the line", "defect": "In in place of Al", "series": ["Substitutes for Al, and its vacancy, at the 30° Shockley partial (Sb core) in AlSb, by defect", "In in place of Al at the dislocations of AlSb, by dislocation"], "definition": "The defect's energy in the perfect crystal less that at its best place found at the core, each over the same cell without it, so that a positive value means attraction. The defect is defined by the atoms added and removed, and may take any shape. The main value has the Fermi level at the middle of each method's own gap, and on each side the charge that HSE06 makes stable there, among those found. The cores' own bands keep their filling.", "cell": "A periodic cell of 576 atoms, 17.5 Å long along the line, has two straight dislocations of opposite sign, joined by a ribbon of intrinsic stacking fault. Each lies 21 Å from the nearest other, and the cell was strained to cancel its mean stress, except along the line. The two cores are chemically unlike, and can carry opposite charges, which shifts each one's electrostatic potential. One dislocation takes the defect.", "method": "Plane-wave PAW DFT in our DFT code, at 0 K, with no vibrations or spin–orbit coupling. Every run has a cutoff of 330 eV (the middle of its fade, and below the program's default for many elements), with our DFT code's larger frozen core for Sb, and Gaussian smearing of 0.01 eV. r²SCAN relaxed the structures, at its own lattice. The values in HSE06 and a dielectric-dependent r²SCAN hybrid (9.7% exact exchange, which is 1/ε∞ in r²SCAN) are single points on those. Each supercell's energy follows our DFT code's search for lower electronic states, magnetic ones included. The reference is a perfect supercell of 576 atoms with the same length along the line. Forces are under 0.02 eV/Å, at the k-point (¼, ¼, ¼). Charged cells have Kumagai and Oba's correction, with r²SCAN's static permittivity (a mean of 11.6), and the two cells are aligned by the potential at the atoms farthest from the cores. A charge counts only where our own test finds its carriers bound to the defect, and not spread through the cell or along a core. A carrier that only a hybrid's own relaxation would trap is missed.", "search": "At the core the learned potential PET-MAD made 68 relaxations, from unlike sites and from random leaps. At each charge of the main search another learned potential relaxed 48 starts. DFT relaxed 18 structures: the lowest of those and some sites picked for their strain or bonding, and at other charges its own lowest and some with a bond opened. The perfect crystal was searched likewise, with 4 in DFT.", "known_errors": "This kind of calculation missed its small check against measurements. In Si, r²SCAN binds neutral O 44% and neutral B 90% more strongly than measured, and neutral Au 53% more weakly, though measurements average over sites. A weaker check of sites, mostly against images of nitride alloys, passed with 9 of 10: in eight cases in GaN, AlN and diamond (four from one experiment) r²SCAN puts the solute on the observed side of the core, as its size alone would, and in GaN it picks the dislocation that gathers more Al, but not the one that gathers more Mg. Binding energies in other hosts, and the charge levels, are unchecked. In 15 repeats, a cell with 1.8 times the atoms changed r²SCAN's binding by 0.025 eV (3%) on average, and by up to 0.08 eV (20%) for a charged dopant in GaAs. In 5, a longer line changed it by 0.016 eV (1%) on average. In 29 random cases, two searches from different seeds, one twice as wide and neither with exchanges of atoms, gave main values within 0.05 eV in 25. For a vacancy and an interstitial in SiC they differed by 0.6 and 0.7 eV (19 and 66%). In 6 cases the energy at some charge differed by over 0.1 eV, so the other charges and the levels are less sure. On 67 bindings in 14 semiconductors, r²SCAN in VASP differed by 0.024 eV (2%) on average, and at most by 0.18 eV (43%), for Cu in InP. That leaves out five in which VASP ended in another spin state, and those in which it gave no value. In 58 tests of r²SCAN, PBEsol and RPBE on small cells, these settings gave forces within 0.5% of those at 600 eV with the default cores.", "charge": {"at_the_core": 0, "in_the_perfect_crystal": 0}, "binding_energy_eV": {"r²SCAN": 0.14, "HSE06": 0.14, "dielectric-dependent r²SCAN hybrid": 0.14}, "by_charge": {"+2": {"r²SCAN at the core": "leaves holes in a band", "r²SCAN in the perfect crystal": "leaves holes in a band"}, "0": {"r²SCAN at the core": "4 Sb at 2.79–2.88 Å, 0.0 μB", "r²SCAN in the perfect crystal": "4 Sb at 2.80 Å, 0.0 μB", "binding_eV": {"r²SCAN": 0.14, "HSE06": 0.14}}, "−2": {"r²SCAN at the core": "4 Sb at 2.79–2.88 Å, 0.0 μB, but not stable while the clean core is neutral, so the core itself may hold these carriers", "r²SCAN in the perfect crystal": "leaves electrons in a band"}}, "charge_levels": {"about": "Transitions between the charges that count, in eV above the perfect crystal's valence edge, so with no shallow, hydrogen-like ones. HSE06 has only the charges that r²SCAN makes stable, or nearly so, in or near its gap, at the core or in the crystal. The core's are given only within the window in which the clean core stays neutral, as judged by the clean array's bands and by opening a bond to trap two carriers.", "r²SCAN": {"crystal's_gap": 1.52, "in_the_perfect_crystal": "none found", "window": [0.14, 0.78], "at_the_core": "none found", "binding_eV_with_the_Fermi_level_at_the_window's_ends": [0.14, 0.17]}, "HSE06": {"crystal's_gap": 1.79, "in_the_perfect_crystal": "none found", "window": [0.14, 1.01], "at_the_core": "none found", "binding_eV_with_the_Fermi_level_at_the_window's_ends": [0.14, 0.17]}}, "by_place": {"about": "r²SCAN's binding at each unlike place that it relaxed, with the charge 0 there and in the perfect crystal.", "columns": ["x from the core's middle (Å)", "y", "the clean site's volume (% over the crystal's)", "nearest atoms", "binding (eV)"], "rows": [[0.5, 3.5, 5.0, "4 Sb at 2.79–2.88 Å", 0.14], [0.5, 3.5, 3.2, "4 Sb at 2.79–2.88 Å", 0.14], [-2.4, 0.1, 6.5, "4 Sb at 2.83–2.86 Å", 0.12], [2.1, 0.0, 7.0, "4 Sb at 2.82–2.86 Å", 0.11], [-9.6, 10.8, 0.1, "4 Sb at 2.80–2.81 Å", 0.0, "between the dislocations"], [2.3, 0.0, -0.9, "4 Sb at 2.79–2.81 Å", -0.02], [1.2, -7.3, -2.6, "4 Sb at 2.77–2.79 Å", -0.1]]}, "structures_in_r²SCAN": {"about": "Of the main states. Atoms are given in Å from the guest, with z along the line, and at the core y normal to {111}. The crystal's nearest neighbours are 2.68 Å apart. A Löwdin charge depends on its basis, and suits only a comparison of the two places.", "clean_core": {"period_ang": 8.74, "in_8.74_ang_of_line": {"rings_of_3_4_5_or_7_atoms": {"5": 3}, "atoms_without_their_four_usual_neighbours": {"Sb bonded to 3 Al and 1 Sb": 2}}, "shortest_and_longest_bonds_ang": {"Al–Sb": [2.63, 2.77], "Sb–Sb": [2.93, 2.93]}, "least_and_greatest_bond_angle_deg": [92, 124]}, "at_the_core": {"ang_from_the_core's_middle": 3.5, "side": "away from the extra half-plane (stretched)", "clean_site's_Voronoi_volume_percent_over_the_crystal's": 5.0, "clean_site's_neighbours": {"Sb": 4}, "nearest_atoms": "4 Sb at 2.79–2.88 Å", "ang_off_its_site": 0.02, "host_atoms_that_moved_over_0.3_bonds": 0, "Lowdin_charge_e": 0.03, "moment_added_to_the_cell_muB": 0.0, "atoms": ["In 0.00 0.00 0.00", "Sb 1.42 -0.88 -2.23", "Sb 0.00 2.83 -0.05", "Sb -2.70 -0.86 -0.42", "Sb 1.39 -0.90 2.36", "Al 1.76 -3.48 -1.72", "Al -3.91 0.09 1.79", "Al -0.02 0.02 4.39", "Al -0.02 0.02 -4.40", "Al 3.92 0.10 -2.02", "Al -1.29 3.67 2.11", "Al 2.56 3.68 0.06", "Al -1.29 3.67 -2.28", "Al 3.91 0.08 2.39", "Al -2.94 -3.48 -0.97", "Al -3.93 0.11 -2.60"]}, "in_the_perfect_crystal": {"nearest_atoms": "4 Sb at 2.80 Å", "ang_off_its_site": 0.0, "host_atoms_that_moved_over_0.3_bonds": 0, "Lowdin_charge_e": 0.02, "moment_added_to_the_cell_muB": 0.0, "relaxation_volume_from_the_cell's_pressure_ang3": 10.1, "atoms": ["In 0.00 0.00 0.00", "Sb 1.32 -0.94 -2.29", "Sb 1.32 -0.94 2.28", "Sb 0.00 2.80 0.00", "Sb -2.64 -0.93 0.00", "Al 0.00 0.00 4.40", "Al 0.00 0.00 -4.40", "Al -3.81 0.00 2.20", "Al -2.54 -3.60 0.00", "Al 3.82 0.00 -2.20", "Al -3.81 0.00 -2.20", "Al -1.27 3.60 2.20", "Al 2.54 3.60 0.00", "Al 1.27 -3.60 -2.20", "Al -1.27 3.60 -2.20", "Al 1.27 -3.60 2.20", "Al 3.82 0.00 2.20"]}}, "run_times": ["r²SCAN relaxation of the host alone in the dipole's cell, with a search for lower electronic states, in our DFT code (576 atoms): 37 s on one H100.", "a search of a defect's sites and shapes, with the learned potential PET-MAD, 2 runs (576 atoms): 183 to 195 s each on 16 vCPUs (AMD EPYC 9755).", "r²SCAN relaxation of the defect in the dipole's cell, with a search for lower electronic states, in our DFT code, 18 runs (576 atoms): 36 to 59 s each on one H100.", "relaxations with a learned potential, and not DFT, 6 runs (576 atoms): 3 to 9 s each on one shared H100.", "r²SCAN relaxation of the host after the guest has left, in the dipole's cell, with a search for lower electronic states, in our DFT code, 2 runs (576 atoms): 46 to 54 s each on one H100.", "HSE06 single point of the defect in the dipole's cell, with a search for lower electronic states, in our DFT code, 2 runs (576 atoms): 69 to 72 s each on one H100.", "HSE06 single point of the host alone in the dipole's cell, with a search for lower electronic states, in our DFT code (576 atoms): 66 s on one H100.", "r²SCAN relaxation of carriers that the clean core traps, in the dipole's cell, with a search for lower electronic states, in our DFT code, 2 runs (576 atoms): 40 to 42 s each on one H100.", "HSE06 single point of carriers that the clean core traps, in the dipole's cell, with a search for lower electronic states, in our DFT code (576 atoms): 70 s on one H100.", "dielectric-dependent r²SCAN hybrid single point of the defect in the dipole's cell, with a search for lower electronic states, in our DFT code (576 atoms): 92 s on one H100.", "dielectric-dependent r²SCAN hybrid single point of the host alone in the dipole's cell, with a search for lower electronic states, in our DFT code (576 atoms): 89 s on one H100.", "r²SCAN relaxation of the host alone in the perfect supercell, with a search for lower electronic states, in our DFT code (576 atoms): 31 s on one H100.", "r²SCAN relaxation of the defect in the perfect supercell, with a search for lower electronic states, in our DFT code, 4 runs (576 atoms): 34 to 43 s each on one H100.", "HSE06 single point of the defect in the perfect supercell, with a search for lower electronic states, in our DFT code (576 atoms): 70 s on one H100.", "HSE06 single point of the host alone in the perfect supercell, with a search for lower electronic states, in our DFT code (576 atoms): 67 s on one H100.", "dielectric-dependent r²SCAN hybrid single point of the defect in the perfect supercell, with a search for lower electronic states, in our DFT code (576 atoms): 94 s on one H100.", "dielectric-dependent r²SCAN hybrid single point of the host alone in the perfect supercell, with a search for lower electronic states, in our DFT code (576 atoms): 93 s on one H100."]}